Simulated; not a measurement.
{"formula": "Rb2PuSe3", "space_group": "C2/m", "property": "Bader charges", "method": {"name": "r²SCAN+rVV10, with Bader's analysis of the density", "program": "our DFT code", "known_error": "In our tests on over 100 crystals, our DFT code's and VASP's mean charges of an element differed by 0.01 e in the median, and by about 0.3 e at most, in perchlorates, where our DFT code's match a calculation with all the electrons."}, "notes": ["A Bader charge is not an oxidation state: in a salt it's usually smaller, and in an alloy it also counts how the atoms share the space.", "Our own script averages the atoms' charges, and gives any maximum of the density on a bond between two like atoms of a non-metal or metalloid to those atoms.", "The values leave out spin–orbit coupling.", "The remaining notes are on the crystal's structure and ground state.", "A partly filled 5f shell has several states in r²SCAN, and a calculation can end in one that is up to 0.1 eV per atom above the lowest, with another gap and another ranking of the magnetic orders.", "r²SCAN puts the filled 5f levels of plutonium too high and the empty ones too low, so the real gap may be much wider than r²SCAN's.", "The ground state's two gaps alone don't show whether spin–orbit coupling has inverted the bands.", "With spin–orbit coupling a gap in r²SCAN+rVV10 is usually too narrow, unless the bands are inverted, so it needn't be nearer the real one than the gap without.", "r²SCAN+rVV10 can choose the wrong magnetic order, or give one to a crystal that really has none."], "caution": "The crystal's structure or ground state is in some doubt; see the notes after the results.", "structure": {"cell": {"a": 7.612, "b": 13.293, "c": 8.248, "beta": 108.5}, "sites": [["Rb", "2a", 0, 0, 0], ["Rb", "2d", 0, 0.5, 0.5], ["Rb", "4g", 0, 0.3498, 0], ["Pu", "4h", 0, 0.168, 0.5], ["Se", "4i", 0.1873, 0, 0.6964], ["Se", "8j", 0.2404, 0.191, 0.2964]], "relaxed_in": "r²SCAN+rVV10", "starting_structure": "a calculated one from the Alexandria database"}, "values": {"mean_charges_e": {"Rb": 0.79, "Pu": 1.85, "Se": -1.14}, "mean_basin_volumes_Å3": {"Rb": 28.7, "Pu": 20.8, "Se": 39.7}}, "ground_state": {"method": "r²SCAN+rVV10", "program": "our DFT code", "energy_above_hull_meV_per_atom": 6, "magnetic_order": "ferromagnetic", "kind_of_order_is_decided_in_this_method": false}, "notes_on_the_results": {"notes": ["The remaining notes are on the crystal's structure and ground state.", "The ground state's moments on plutonium are the spins alone, without the orbital moments that spin–orbit coupling brings. The real moments on plutonium, and their order, may be quite different, or they may vanish.", "The magnetic order is undecided, since the states that were compared may fill their orbitals differently."]}, "run_times": {"this_property": ["Our DFT code, r²SCAN+rVV10 single point with Bader charges (12 atoms, 100 k-points, spin-polarised): 7.5 min on 16 vCPUs (Intel Xeon)."]}}